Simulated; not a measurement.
{"formula": "Na3Cd2SbO6", "space_group": "C2/m", "property": "Bader charges", "method": {"name": "r²SCAN, with Bader's analysis of the density", "program": "our DFT code", "known_error": "In our tests on over 100 crystals, our DFT code's and VASP's mean charges of an element differed by 0.01 e in the median, and by about 0.3 e at most, in perchlorates, where our DFT code's match a calculation with all the electrons."}, "notes": ["A Bader charge is not an oxidation state: in a salt it's usually smaller, and in an alloy it also counts how the atoms share the space.", "Our own script averages the atoms' charges, and gives any maximum of the density on a bond between two like atoms of a non-metal or metalloid to those atoms.", "The values leave out spin–orbit coupling.", "The remaining notes are on the crystal's structure and ground state.", "The gap of an oxide of Zn, Cd, In or tetravalent Sn in r²SCAN is often half the real one."], "structure": {"cell": {"a": 5.693, "b": 9.811, "c": 5.739, "beta": 109.93}, "sites": [["Na", "2a", 0, 0, 0], ["Na", "4g", 0, 0.3312, 0], ["Cd", "4h", 0, 0.1667, 0.5], ["Sb", "2d", 0, 0.5, 0.5], ["O", "4i", 0.2793, 0, 0.7095], ["O", "8j", 0.2183, 0.3532, 0.7171]], "relaxed_in": "r²SCAN", "starting_structure": "a calculated one, made by putting other elements into a structure from the Materials Project or the Crystallography Open Database and relaxing it with the learned potential PET-OMat"}, "values": {"mean_charges_e": {"Na": 0.87, "Cd": 1.24, "Sb": 2.94, "O": -1.34}, "mean_basin_volumes_Å3": {"Na": 8.2, "Cd": 14.6, "Sb": 9.2, "O": 14.6}}, "ground_state": {"method": "r²SCAN", "program": "our DFT code", "energy_above_hull_meV_per_atom": 0, "magnetic_order": "none"}, "run_times": {"this_property": ["Our DFT code, r²SCAN single point with Bader charges (12 atoms, 256 k-points): 32 s on 4 vCPUs (Intel Xeon)."]}}